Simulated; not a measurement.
{"formula": "AgMgAlF6", "space_group": "P-31c", "property": "surface energy and band edges", "of": {"face": "(1 0 -1 2)", "termination": "3 F, with F at 0.15 Å beneath it as cut"}, "method": {"name": "r²SCAN on a slab, with HSE06 for the band edges that are marked so", "program": "dft", "known_error": "In our tests on ten faces, ionisation energies were on average 0.4 eV off in HSE06 and 0.8 in r²SCAN, and up to 1.1 and 1.7 too low (MgO), and seven faces' affinities 0.3 and 0.4 eV off on average, and up to 0.9 and 1.2; the surface energy is untested."}, "notes": ["The band edges are the crystal's own, and leave out the face's states in the gap.", "The cut breaks 5.8 Ag–F (2.47 Å), 2.9 Al–F (1.81 Å) and 2.9 Mg–F (1.99 Å) bonds per nm², for the two new faces together.", "The slab is bare and stoichiometric. A learned potential (PET-OMat) chose its cut and starting positions, from which r²SCAN relaxed it, with its middle held. A reconstruction may have been missed.", "The remaining notes are on the crystal's structure and ground state.", "r²SCAN puts Cu's and Ag's filled d levels too high, so such a compound's gap is typically 1 to 2 eV too narrow, and can close."], "values": {"surface_energy_J_per_m2": 0.52, "ionisation_energy_eV": 7.02, "electron_affinity_eV": 3.48, "ionisation_energy_hse06_eV": 8.18, "electron_affinity_hse06_eV": 3.04, "gap_at_face_eV": 3.35, "filled_surface_states_above_valence_top_eV": 0.19, "tensile_surface_stress_averaged_over_directions_N_per_m": 0.5, "outer_atoms_move_out_from_slab_middle_A": {"F": {"least": -0.22, "greatest": -0.05}}}, "structure": {"cell": {"a": 5.102, "c": 10.316}, "sites": [["Ag", "2b", 0, 0, 0], ["Mg", "2c", "1/3", "2/3", 0.25], ["Al", "2d", "2/3", "1/3", 0.25], ["F", "12i", 0.0253, 0.3874, 0.6517]], "relaxed_in": "r²SCAN", "starting_structure": "a calculated one from the Alexandria database", "slab": {"atoms": 108, "thickness_A": 20.1, "surface_cell": {"a": 5.1, "b": 13.58, "gamma": 90.0}}}, "ground_state": {"method": "r²SCAN", "program": "dft", "energy_above_hull_meV_per_atom": 39, "magnetic_order": "none"}, "run_times": {"this_property": ["The learned potential PET-OMat, first guess at the structure, which DFT may not use (18 atoms): 8 s on 4 vCPUs (AMD EPYC).", "The learned potential PET-OMat, screening and relaxations of candidate slabs, 4 runs: from 2.6 min (at most 128 atoms, 1 face) to 7.3 min (at most 128 atoms, 13 faces) on 16 vCPUs, summing to 18 min.", "r²SCAN relaxation in a fixed cell, 8 runs (cell with vacuum): from 33 s (54 atoms, 8 k-points, 6 steps) to 3.0 min (180 atoms, 4 k-points, 7 steps) on 16 vCPUs (Intel Xeon), summing to 10 min.", "r²SCAN single point, 12 runs: from 10 s (36 atoms, 36 k-points) to 73 s (180 atoms, 4 k-points, cell with vacuum) on 16 vCPUs, summing to 6.5 min.", "r²SCAN single point, 4 runs: from 15 s (18 atoms, 64 k-points) to 36 s (36 atoms, 24 k-points) on 4 vCPUs (Intel Xeon), summing to 97 s.", "r²SCAN single point with band energies, 4 runs (cell with vacuum): from 57 s (72 atoms, 12 k-points, bands at 29 k-points) to 4.0 min (180 atoms, 4 k-points, bands at 14 k-points) on 16 vCPUs (Intel Xeon), summing to 9.3 min.", "r²SCAN single point with band energies (18 atoms, 32 k-points, bands at 1 k-point): 8 s on 4 vCPUs (Intel Xeon).", "HSE06 single point with band energies (18 atoms, 32 k-points, bands at 2 k-points): 17 s on 16 vCPUs (AMD EPYC).", "HSE06 single point, 4 runs (cell with vacuum): from 40 s (54 atoms, 6 k-points) to 4.8 min (108 atoms, 4 k-points) on 16 vCPUs, summing to 7.7 min.", "Together these used 14 vCPU-hours.", "These runs were for 4 cuts of its faces together."]}}